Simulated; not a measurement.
{"formula": "V12NiAl3", "space_group": "Pmmm", "property": "electric field gradients and quadrupole couplings", "method": {"name": "r²SCAN", "program": "our DFT code", "known_error": "In our tests on 74 crystals, none a known magnet or with a U, 83 quadrupole couplings lay typically 10% from the measured ones, but small ones can be far off, and in four salts with nearly degenerate d orbitals Fe's Mössbauer splittings were mostly 1.6 to 3 times too large."}, "notes": ["The gradients are for atoms at rest. Vzz is the tensor's principal value of largest size. A coupling is the size of eQVzz/h, for the isotope's tabulated quadrupole moment Q (Stone, IAEA, INDC(NDS)-0833, 2021). A site's number counts its element's sites in the structure's order.", "The gradient at Ni is less sure than the known error says. In our repeats of gradients over 0.3 × 10²¹ V/m² that passed our other checks, our DFT code's and VASP's sizes differed by over a quarter at 17 of 48 sites of Ni and 12 of 44 of Ir, against 4% of all others.", "The gradients are those of the magnetic state, whose order, uneven filling of the orbitals or slight distortion can give a site a gradient or an asymmetry that the structure's symmetry forbids. Where it makes a site's atoms differ, the largest is given. An NQR line leaves out the hyperfine field of that order, which would split it."], "caution": "Some of these results are doubtful; see the notes after them.", "structure": {"cell": {"a": 4.711, "b": 4.742, "c": 9.552}, "sites": [["V", "2m", 0, 0.2553, 0], ["V", "2n", 0, 0.2362, 0.5], ["V", "2s", 0.5, 0, 0.1145], ["V", "2s", 0.5, 0, 0.3681], ["V", "4x", 0.2541, 0.5, 0.2436], ["Ni", "1f", 0.5, 0.5, 0], ["Al", "1h", 0.5, 0.5, 0.5], ["Al", "2q", 0, 0, 0.2485]], "relaxed_in": "r²SCAN", "starting_structure": "a calculated one from the Alexandria database"}, "values": {"sites": {"V1": {"Vzz_1e21_V_per_m2": 1.6, "asymmetry": 0.51, "isotope": "51V", "quadrupole_coupling_size_MHz": 2.02, "highest_NQR_line_MHz": 0.42}, "V2": {"Vzz_1e21_V_per_m2": 6.21, "asymmetry": 0.04, "isotope": "51V", "quadrupole_coupling_size_MHz": 7.8, "highest_NQR_line_MHz": 1.67}, "V3": {"Vzz_1e21_V_per_m2": 6.24, "asymmetry": 0.14, "isotope": "51V", "quadrupole_coupling_size_MHz": 7.84, "highest_NQR_line_MHz": 1.68}, "V4": {"Vzz_1e21_V_per_m2": 1.4, "asymmetry": 0.35, "isotope": "51V", "quadrupole_coupling_size_MHz": 1.76, "highest_NQR_line_MHz": 0.372}, "V5": {"Vzz_1e21_V_per_m2": 4.7, "asymmetry": 0.1, "isotope": "51V", "quadrupole_coupling_size_MHz": 5.91, "highest_NQR_line_MHz": 1.27}, "Ni": {"Vzz_1e21_V_per_m2": -0.16, "asymmetry": 0.19, "isotope": "61Ni", "quadrupole_coupling_size_MHz": 0.636, "highest_NQR_line_MHz": 0.32}, "Al1": {"Vzz_1e21_V_per_m2": 0.19, "asymmetry": 0.47, "Vzz_axis": "along c", "isotope": "27Al", "quadrupole_coupling_size_MHz": 0.666, "highest_NQR_line_MHz": 0.192}, "Al2": {"Vzz_1e21_V_per_m2": -0.11, "asymmetry": 0.77, "Vzz_axis": "along a", "isotope": "27Al", "quadrupole_coupling_size_MHz": 0.403, "highest_NQR_line_MHz": 0.111}}}, "ground_state": {"method": "r²SCAN", "program": "our DFT code", "energy_above_hull_meV_per_atom": 80, "magnetic_order": "ferrimagnetic", "kind_of_order_is_decided_in_this_method": false}, "notes_on_the_results": {"notes": ["By Löwdin's projections, Al1's p orbital along the axis of Vzz holds 0.94 electrons, and the two across it 0.93 each on average; Al2's p orbital along the axis of Vzz holds 0.94 electrons, and the two across it 0.93 each on average. These counts move charge from anions to cations, so they compare only between sites with like neighbours, and to about 0.03 electron. In our tests an imbalance of under 0.2 electron followed the gradient poorly.", "At V1, V2, V3, V4, V5 and Ni, a coarser mesh of k-points may change the gradient by up to a quarter, or by 0.04 × 10²¹ V/m² where it is small.", "The remaining notes are on the crystal's structure and ground state.", "The magnetic order is undecided, since the lowest states are too close to rank with confidence. DFT often gives a metal weak moments that the real one lacks, so this one's may not be real."]}, "run_times": {"this_property": ["Our DFT code, r²SCAN single point with electric field gradients, 2 runs (16 atoms, spin-polarised): 77 s (448 k-points) and 2.6 min (900 k-points) on 16 vCPUs (AMD EPYC).", "Our DFT code, r²SCAN single point (16 atoms, 432 k-points, spin-polarised): 1.7 min on 16 vCPUs (AMD EPYC).", "Together these used 89 vCPU-minutes."]}}